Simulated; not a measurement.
{"formula": "SrAuGa2Sn", "space_group": "Imm2", "property": "Mössbauer parameters", "of": {"nucleus": "197Au"}, "method": {"name": "r²SCAN", "program": "dft", "known_error": "Those of linear gold(I) were 11 to 38% too small, and those of square-planar gold(III) up to 1.9 mm/s off, most of all where the measured one is near zero."}, "notes": ["Spin–orbit coupling is left out, which can move the gradients at and beside Au and Sn. In our tests it moved some heavy elements' by next to nothing, and Bi's in Bi₂Se₃ by over half.", "The line was fitted to shifts from −1.47 to +2.45 mm/s, so one outside that range may be further off.", "The remaining notes are on the crystal's structure and ground state.", "r²SCAN puts grey tin, the reference for Sn, about 0.1 eV per atom too far below white tin, the metal (against the real difference in Mehl et al., arXiv:2010.07168). So a metal's formation energy can be about 0.1 eV too high for each Sn atom, as our fit to measured intermetallics also finds, with a wide scatter. That changes its energy above the hull only where elemental Sn is a competing phase."], "structure": {"cell": {"a": 4.659, "b": 4.38, "c": 11.347}, "sites": [["Sr", "2a", 0, 0, 0], ["Au", "2a", 0, 0, 0.3825], ["Ga", "2a", 0, 0, 0.6044], ["Ga", "2b", 0, 0.5, 0.2427], ["Sn", "2b", 0, 0.5, 0.7517]], "relaxed_in": "r²SCAN", "starting_structure": "a calculated one from the Alexandria database"}, "values": {"sites": {"Au": {"isomer_shift_mm_per_s": null, "quadrupole_splitting_mm_per_s": -1.35, "Vzz_1e21_V_per_m2": -11.9, "asymmetry": 0.64, "Vzz_axis": "along c (towards a neighbouring Ga)"}}}, "ground_state": {"method": "r²SCAN", "program": "dft", "energy_above_hull_meV_per_atom": 14, "magnetic_order": "none"}, "notes_on_the_results": {"notes": ["The parameters are for atoms at rest. Velocities are for the γ ray of 77.3 keV. The splitting has the sign of eQVzz, for the ground level's tabulated quadrupole moment Q of +547 mb (Stone, IAEA, INDC(NDS)-0833, 2021).", "At Au the isomer shift comes out as +3.60 mm/s.", "By Löwdin's projections in the DFT code, Au's d orbitals hold 9.58 electrons, and dxy + dx²−y² − (dxz + dyz)/2 − dz² is +0.01, with z along the axis of Vzz. These counts move charge from anions to cations, so they compare only between sites with like neighbours, and to about 0.03 electron. A positive imbalance makes Vzz more positive, but uneven p orbitals, which aren't counted, often outweigh it.", "The isomer shift is against a source in Pt, from the density at the nucleus by a straight line that is fitted to the measured shifts of 12 sites. It misses those by nearly a fifth of their range, so the shift isn't given as a value."]}, "run_times": {"this_property": ["r²SCAN single point with electric field gradients (5 atoms, 3,600 k-points): 1.8 min on 4 vCPUs (Intel Xeon).", "r²SCAN single point with electric field gradients on a coarser k-mesh as a check (5 atoms, 1,600 k-points): 22 s on 4 vCPUs (Intel Xeon).", "r²SCAN single point (5 atoms, 864 k-points): 45 s on 4 vCPUs (AMD EPYC).", "Together these used 12 vCPU-minutes."]}}